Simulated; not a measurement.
{"formula": "YAlO3", "space_group": "Pnma", "property": "point defect", "of": {"defect": "N on O's site", "site": ["O", "8d", 0.2066, 0.5443, 0.7063]}, "method": {"name": "HSE06 supercell at one k-point, with the atoms relaxed from where r²SCAN left them after a search in PBEsol, and corrected for its size, with r²SCAN's changes of energy in a larger supercell of 200 atoms", "program": "VASP 6.6.1, with our DFT code for the band gap and the permittivities, and pydefect 0.10.1 for the correction", "known_error": "Only two deep acceptors' levels were checked, which were 0.06 and 0.13 eV deeper than measured; those tests had no larger supercell and no relaxation in the hybrid."}, "notes": ["The remaining notes are on the crystal's structure and ground state.", "The gap in r²SCAN is typically 20 to 30% too narrow, by our tests."], "caution": "Some of these results are doubtful; see the notes after them.", "structure": {"cell": {"a": 5.326, "b": 7.378, "c": 5.18}, "sites": [["Y", "4c", 0.0528, 0.25, 0.4879], ["Al", "4a", 0, 0, 0], ["O", "4c", 0.4783, 0.25, 0.584], ["O", "8d", 0.2066, 0.5443, 0.7063]], "relaxed_in": "r²SCAN", "starting_structure": "a calculated one from the Materials Project"}, "values": {"host_band_gap_eV": 7.43, "stable_charges": [3, 0, -1], "further_charges_may_be_stable": true, "transition_levels": [{"charges": "+3/0", "above_valence_band_eV": 1.5, "below_conduction_band_eV": 5.93}, {"charges": "0/-1", "above_valence_band_eV": 2.36, "below_conduction_band_eV": 5.07}], "capture_of_a_carrier": {"charge_before": 0, "captures": "electron", "zero_phonon_line_eV": 5.07, "relaxation_energy_eV": 1.17, "mean_phonon_energy_meV": 69, "huang_rhys_factor": 16.8, "classical_barrier_to_nonradiative_capture_eV": 3.26, "emission_peak_if_radiative_eV": 3.9, "emission_width_at_300_K_eV": 0.72}}, "ground_state": {"method": "r²SCAN", "program": "our DFT code", "energy_above_hull_meV_per_atom": 0, "magnetic_order": "none"}, "notes_on_the_results": {"notes": ["Charges from +3 to −1 were calculated, in a supercell of 80 atoms whose images lie 10.4 Å apart. There, at one mean-value k-point, away from Γ, VASP relaxed 86 defect structures with PBEsol, and then, with r²SCAN, the best at each charge that the defect held. A relaxation stops, often at its first step in the second functional, once it is predicted to gain under 4 meV more in the first or 8 meV in the second, and that gain is counted. One that runs out of steps may have up to 50 meV left. The size correction (after Kumagai and Oba) uses a static permittivity of 16.2 to 17.6 by axis. Each of two sites of O had its own search through the charges. The numbers here are for the site O2, on which the defect costs least in r²SCAN, to within 0.05 eV, at a charge of 0.", "VASP then relaxed the perfect cell and five of the defect's structures in HSE06, on the same lattice. The perfect cell's atoms moved by up to 0.02 Å, which gained 0.04 eV, and the defect's structures were given the same moves beforehand. The valence-band top is the perfect cell's highest level, moved by r²SCAN's step from its k-point to the true top. The gap of 7.43 eV is HSE06's by our DFT code on r²SCAN's structure, plus the 0.07 eV by which relaxing widened it at the cell's k-point.", "With r²SCAN, VASP also relaxed the states that are stable or nearly so in a larger supercell, of 200 atoms whose images lie 13.8 Å apart, and corrected them likewise. That changed their energies by −0.09 eV at +3, −0.06 eV at +2, −0.02 eV at +1, 0.00 eV at 0 and −0.02 eV at −1. HSE06 wasn't run in that cell, and its energies at those charges are given the same changes.", "As the Fermi level rises through the gap, the defect's charge goes from +3 to 0, then −1. (+3/0) lies 1.50 eV above the valence-band top and 5.93 eV below the conduction-band bottom. It takes more than one electron at once (negative U), and there the charge +2 lies 0.12 eV higher and +1 lies 0.19 eV higher. (0/−1) lies 2.36 eV above the valence-band top and 5.07 eV below the conduction-band bottom.", "Counting from the valence-band top, the study from r²SCAN's energies, in HSE06's gap of 7.36 eV on r²SCAN's structure, has (+3/+1) at 1.37 eV; (+1/0) at 1.45 eV; (0/−1) at 2.49 eV.", "At a charge of −1, it has 2 Al at 1.89 Å and 3 Y at 2.24 to 2.47 Å, where O had 2 Al at 1.92 Å and 3 Y at 2.28 to 2.59 Å. At a charge of 0, with one unpaired electron and 66% of the atoms' spin on one N, it has 2 Al at 1.95 Å and 3 Y at 2.38 to 2.55 Å, where O had 2 Al at 1.92 Å and 3 Y at 2.28 to 2.59 Å. At a charge of +3, it has 2 O at 1.48 Å, 1 Al at 1.84 Å and 1 Y at 2.39 Å, where O had 2 Al at 1.92 Å and 3 Y at 2.28 to 2.59 Å (of which 2 Y are now 3.11 to 3.28 Å away and 1 Al is now 3.60 Å away), and lies 1.5 Å off the site.", "The defect's own relaxation in HSE06 gained 0.04 eV at +3, 0.02 eV at +2, 0.02 eV at +1, 0.02 eV at 0 and 0.00 eV at −1.", "At a charge of 0 the defect can capture an electron from the conduction-band bottom, which frees 5.07 eV. The atoms then move, by 1.8 amu^½ Å in mass-weighted distance, and give 1.17 eV to phonons, so the emission peaks at 3.90 eV. Of that relaxation, 0.43 eV is the correction for the cell's size, mostly for the ions' polarisation beyond it. The motion and its forces are only those within the cell. By the forces that set off that motion, the phonons' mean energy is 69 meV, and so the Huang–Rhys factor is 17. That makes the band 0.67 eV wide at half its height in the cold, and 0.72 eV at 300 K. The two states' parabolas cross 3.3 eV up, which is the classical barrier to capture without light. Any error in HSE06's gap passes into these energies. Stiff modes rule the phonons' mean energy, so the Huang–Rhys factor is a lower bound. In our one test, HSE06 put the emission of C in GaN 0.6 eV too low.", "The levels on the other site are only for information, and are from r²SCAN's energies in the first supercell, counted from HSE06's valence-band top. On O1 it costs 0.05 eV more in mid-gap, and has (+3/+2) at 1.14 eV; (+2/+1) at 1.35 eV; (+1/0) at 1.41 eV; (0/−1) at 2.53 eV.", "No charge more positive than +3 was calculated, though it may reach one, so a level may be missing. Only the nearest neighbours are listed, so longer bonds may be left out. An element's sites are numbered in the order in which the structure lists them.", "HSE06 often makes so wide a gap too narrow, by a few tenths of an eV or, in the widest, by over 2 eV, so levels may lie further from one edge or both than is given, and one just inside the true gap may be missed."]}, "run_times": {"this_property": ["Our DFT code, r²SCAN single point (20 atoms, 54 k-points): 7 s on 4 vCPUs (Intel Xeon 6975P-C).", "Our DFT code, HSE06 single point with band energies (20 atoms, 24 k-points, bands at 6 k-points): 25 s on 16 vCPUs (Intel Xeon 6975P-C).", "Our DFT code, r²SCAN single point with band energies (20 atoms, 96 k-points, bands at 4 k-points): 18 s on 4 vCPUs (Intel Xeon Platinum 8488C).", "Our DFT code, r²SCAN DFPT Γ-point phonons, permittivity and Born charges with their ground state (20 atoms, 54 k-points, further k-points of its own for the field's response): 4 s on one H100 GPU.", "pydefect, finite-size charge corrections, 98 runs: 2 to 5 s each on 4 vCPUs, summing to 3.7 min.", "Its runs, timed or not, include those on the perfect crystal, and the semilocal search for the defect's structures."]}}